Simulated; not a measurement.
{"formula": "Tl3PaV2S6", "space_group": "C2/m", "property": "band gap", "method": {"name": "HSE06, without phonons or spin–orbit coupling, but for the values that name the coupling", "program": "dft", "known_error": "In our tests on 44 magnetic insulators of 3d metals, HSE06 missed the measured gap, mostly an edge of absorption, by 0.7 eV on average, and was usually too wide."}, "notes": ["HSE06 can open a false gap in a magnetic chalcogenide, pnictide or intermetallic compound of V, Cr, Fe, Co or Ni that is really a metal, or make a real gap far too wide: in one of our tests three times the measured one.", "That is with the moments along c, and is only an estimate, since a magnet's band edges may be other states in the two methods.", "Coordinates of k are in the reciprocal axes of the conventional cell.", "The remaining notes are on the crystal's structure and ground state.", "Few compounds of Pa have been made, so a missing competing phase is likelier than usual.", "r²SCAN can choose the wrong magnetic order, or give one to a crystal that really has none."], "structure": {"cell": {"a": 6.449, "b": 11.17, "c": 7.926, "beta": 105.77}, "sites": [["Tl", "2a", 0, 0, 0], ["Tl", "4g", 0, 0.3361, 0], ["Pa", "2d", 0, 0.5, 0.5], ["V", "4h", 0, 0.1671, 0.5], ["S", "4i", 0.2155, 0, 0.6862], ["S", "8j", 0.2363, 0.3268, 0.6896]], "relaxed_in": "r²SCAN", "starting_structure": "a calculated one from the Alexandria database"}, "values": {"band_gap_eV": 1.11, "gap_type": "indirect", "valence_top_at": "zone-boundary point k = (0, 1, 0.5)", "conduction_bottom_at": "zone-boundary point k = (0, 1, 0)", "least_direct_gap_eV": 1.16, "least_direct_gap_at": "zone-boundary point k = (0, 1, 0)", "band_gap_with_spin_orbit_eV": 1.01}, "ground_state": {"method": "r²SCAN", "program": "dft", "energy_above_hull_meV_per_atom": 1, "band_gap_eV": 0.43, "band_gap_with_spin_orbit_eV": 0.34, "magnetic_order": "antiferromagnetic"}, "notes_on_the_results": {"notes": ["The gap with spin–orbit coupling is HSE06's, less the 0.10 eV that the coupling takes from the gap in r²SCAN on this structure.", "The coupling changes the ground state's gap by at most a third, and on average narrows its direct gaps by under a third of the least one, so the bands are taken not to be inverted by it."]}, "run_times": {"this_property": ["HSE06 single point with band energies (12 atoms, 30 k-points, bands at 6 k-points, spin-polarised): 8.7 min on 16 vCPUs (Intel Xeon)."]}}